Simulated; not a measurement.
{"formula": "CsCr3Se3", "space_group": "P6_3/m", "property": "refractive index and optical absorption", "method": {"name": "r²SCAN by independent particles, moved to HSE06's gap, without excitons, local fields, phonons or spin–orbit coupling", "program": "dft", "known_error": "We have no test on magnets, and in our tests on 54 other crystals with direct gaps over 1.2 eV, it missed the refractive index measured below the gap by 3% on average."}, "notes": ["In a magnet one shift for all transitions is crude, and those within an ion's own shell, which colour many such crystals, are missing.", "HSE06 can open a false gap in a magnetic chalcogenide, pnictide or intermetallic compound of V, Cr, Fe, Co or Ni that is really a metal, or make a real gap far too wide: in one of our tests three times the measured one.", "The onsets share the error of HSE06's gap. In our tests on 44 magnetic insulators of 3d metals, HSE06 missed the measured gap, mostly an edge of absorption, by 0.7 eV on average, and was usually too wide.", "The remaining notes are on the crystal's structure and ground state.", "r²SCAN can choose the wrong magnetic order, or give one to a crystal that really has none."], "caution": "The crystal's structure or ground state is in some doubt; see the notes after the results.", "values": {"refractive_index_at_long_wavelengths": 2.63, "electronic_permittivity": 6.94, "refractive_index_at_589_nm": 2.41, "refractive_index_at_589_nm_by_polarisation": {"across c": 2.65, "along c": 2.15}, "birefringence_at_long_wavelengths": 0.395, "birefringence_at_589_nm": 0.5, "abbe_number": null, "onset_of_direct_absorption_at_1_per_μm_eV": 1.69, "onset_above_band_gap_eV": 0.01, "onset_of_direct_absorption_at_10_per_μm_eV": 1.82, "direct_absorption_at_589_nm_per_μm": 14, "efficiency_of_an_ideal_solar_cell_0.5_μm_thick_by_direct_absorption_percent": 28.8}, "structure": {"cell": {"a": 9.642, "c": 4.542}, "sites": [["Cs", "2c", "1/3", "2/3", 0.25], ["Cr", "6h", 0.0294, 0.1935, 0.25], ["Se", "6h", 0.3251, 0.2749, 0.25]], "relaxed_in": "r²SCAN", "starting_structure": "a guess, made by putting other elements into another crystal's structure, and relaxing or resizing it with learned potentials"}, "ground_state": {"method": "r²SCAN", "program": "dft", "energy_above_hull_meV_per_atom": 0, "magnetic_order": "antiferromagnetic"}, "notes_on_the_results": {"notes": ["Every transition is moved up by 0.79 eV, which makes the least direct gap 1.69 eV, as in HSE06. That is also its band gap, to within 0.02 eV.", "The transition across r²SCAN's least direct gap, at M, is weak: its Kane energy 2|p|²/m is 0.11 eV, as a mean over polarisations (0.17 across c and 0.00 along c). The first transition at that point whose mean Kane energy is 1 eV or more lies 2.57 eV higher.", "Some polarisation reaches 1 per μm at 1.69 eV, and at 1.78 eV all of them do, a spread of 0.09 eV. By axis, it is first reached at 1.69 eV across c and 1.78 eV along c.", "Up to 9 eV, the mean ε₂, smoothed by 0.1 eV, has 5 peaks, of which the lowest in energy and the most prominent are 5.6 at 2.0 eV, 7.8 at 3.0 eV, 7.9 at 5.1 eV and 5.4 at 7.4 eV.", "Light of 589 nm lies above the direct gap, so the index there is the real part of a complex one, which we haven't tested and which can change fast with the wavelength. The mean index doesn't rise from 656 nm to 486, where it is 3.30 and 2.96, so it has no Abbe number.", "Sunlight (AM1.5G) offers 23.0 mA/cm² above the band gap of 1.68 eV, of which a film 500 nm thick on a mirror, with no reflection at its front, absorbs 22.7. With only the radiative loss of a perfect absorber with that gap, a film's efficiency would be 28.8%.", "The remaining notes are on the crystal's structure and ground state.", "Without a U, the gap in r²SCAN of a compound with moments on an open d shell can be several times too narrow."]}, "run_times": {"this_property": ["HSE06 single point with band energies (14 atoms, 45 k-points, bands at 1 k-point, spin-polarised): 2.2 min on 16 vCPUs (Intel Xeon).", "r²SCAN single point with independent-particle optics (14 atoms, 128 k-points, 196 bands, k·p interpolation between the k-points, spin-polarised): 78 s on 16 vCPUs (Intel Xeon).", "r²SCAN single point with independent-particle optics (14 atoms, 128 k-points, 1 k-point for the optics, 52 empty bands, spin-polarised): 67 s on 16 vCPUs (Intel Xeon).", "Together these used 74 vCPU-minutes."]}}